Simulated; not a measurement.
{"formula": "GdRu2Ge2", "space_group": "I4/mmm", "property": "relaxed structure and formation energy", "method": {"name": "r²SCAN", "program": "dft", "known_error": "On alloys and other crystals with few anions or none in our tests, it missed measured formation enthalpies by 0.05 eV per atom and volumes by 1.5% on average. Its competing phases and elements may have used one too. Put on one zero, their energies agreed within 0.13 meV per atom in nine of ten, but about one magnetic run in fifty ended in another state."}, "notes": ["A learned potential took the relaxation's first steps, and DFT finished it. No distortion of lower symmetry was looked for, except any that an order of spins or orbitals brings, so the crystal may be unstable against one.", "The hull is built from a list of measured and predicted phases of these elements, in the same method. Most of those were relaxed by a learned potential and then loosely by DFT, which in a few left the potential's cell as it was.", "In our tests the cohesive energies of 22 transition metals missed by 0.4 eV per atom on average, and a compound carries its elements' errors in proportion.", "The states at the Fermi level are averaged over about 0.1 eV.", "The formation energy is relative to ferromagnetic hcp Gd, hcp Ru and diamond Ge.", "Our list of phases has no other structure of this formula, so none was compared.", "r²SCAN can choose the wrong magnetic order in a metal."], "caution": "Some of these results are doubtful; see the notes after them.", "structure": {"cell": {"a": 4.251, "c": 9.854}, "sites": [["Gd", "2a", 0, 0, 0], ["Ru", "4d", 0, 0.5, 0.25], ["Ge", "4e", 0, 0, 0.3682]], "relaxed_in": "r²SCAN", "before_relaxation": {"source": "a calculated one from the Open Quantum Materials Database", "space_group": "I4/mmm", "cell": {"a": 4.262, "c": 9.96}, "sites": [["Gd", "2a", 0, 0, 0], ["Ru", "4d", 0, 0.5, 0.25], ["Ge", "4e", 0, 0, 0.3698]]}}, "values": {"formation_energy_eV_per_atom": -0.689, "energy_above_hull_meV_per_atom": 0, "cohesive_energy_eV_per_atom": 5.56, "band_gap_eV": 0.0, "states_at_fermi_level_per_eV_per_atom": 0.48, "unenhanced_sommerfeld_coefficient_mJ_per_K2_per_mol_of_atoms": 1.12, "density_g_per_cm3": 9.41, "volume_Å3_per_atom": 17.81, "magnetic_order": "ferromagnetic", "kind_of_order_is_decided_in_this_method": false, "net_moment_μB_per_formula_unit": 7.22, "dimensions_of_bonding": 3, "is_polar": false, "nearest_neighbours_Å": {"Ru–Ge": 2.42, "Gd–Ru": 3.25}, "neighbours": {"Gd": "8 Ru at 3.25 Å and 8 Ge at 3.27 Å [2 more Ge at 3.63 Å]", "Ru": "4 Ge at 2.42 Å, 4 Ru at 3.01 Å and 4 Gd at 3.25 Å", "Ge": "4 Ru at 2.42 Å, 1 Ge at 2.60 Å and 4 Gd at 3.27 Å [1 more Gd at 3.63 Å]"}, "lowest_mixture_of_other_formulas": [{"formula": "Gd2Ru3Ge5", "space_group": "Ibam", "share_of_atoms": 0.5, "formation_energy_eV_per_atom": -0.661, "structure_is_by_analogy": true}, {"formula": "Gd4Ru7Ge6", "space_group": "Im-3m", "share_of_atoms": 0.425, "formation_energy_eV_per_atom": -0.61, "structure_is_by_analogy": true}, {"formula": "Ru", "share_of_atoms": 0.075}], "energy_above_that_mixture_meV_per_atom": -99}, "measured": ["Measured: saturation moment per atom 1.4 μB (in a saturating field, 2 K, vibrating-sample magnetometry)."], "notes_on_the_results": {"notes": ["The relaxed crystal is itself among the listed phases, one built by analogy with a form of TbRu₂Ge₂.", "The magnetic order is undecided, since the lowest states are too close to rank with confidence."]}, "run_times": {"relaxation_and_ground_state": ["r²SCAN single point, 7 runs (spin-polarised): from 10 s (5 atoms, 128 k-points) to 23 s (10 atoms, 256 k-points, light settings) on 4 vCPUs (AMD EPYC), summing to 1.9 min.", "r²SCAN single point, 3 runs (spin-polarised): from 12 s (10 atoms, 256 k-points, light settings) to 18 s (20 atoms, 144 k-points, light settings) on 16 vCPUs (AMD EPYC), summing to 47 s.", "r²SCAN relaxation (5 atoms, 400 k-points, spin-polarised, 5 steps): 14 s on 4 vCPUs (AMD EPYC).", "r²SCAN single point with band energies (5 atoms, 1,024 k-points, bands at 210 k-points, spin-polarised): 13 s on 16 vCPUs (AMD EPYC).", "Together these used 24 vCPU-minutes."]}}